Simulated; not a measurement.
{"formula": "AgCuF3", "space_group": "P2_1/c", "property": "magnetic ground state among collinear orders", "method": {"name": "r²SCAN+U (U = 3 eV on Cu)", "program": "dft", "known_error": "It can choose the wrong order, or give one to a crystal that really has none, and on three antiferromagnets of divalent Cu in our tests, r²SCAN with a U made the strongest coupling 1.3 to 1.9 times the measured one. Its competing phases and elements may have used any of our builds. Put on one zero, their energies agreed within 0.13 meV per atom in nine of ten, but about one magnetic run in fifty ended in another state."}, "notes": ["The moments are spins alone, and a site's is that within a sphere whose radius is about 0.4 of its atom's shortest bond.", "A label such as F1 counts that element's sites, in the structure's order.", "In our tests on five chlorides and bromides, the gap in r²SCAN with a U was up to 1.5 eV too narrow. We have tested no fluoride, whose gap may be several eV too narrow.", "Where Cu is beyond divalent, the gap and the moments can be false: r²SCAN with a U gave both to LaCuO₃, whose films are paramagnetic metals (Wang et al., arXiv:2504.07369, 2025)."], "caution": "Some of these results are doubtful; see the notes after them.", "values": {"magnetic_order": "antiferromagnetic", "kind_of_order_is_decided_in_this_method": true, "net_moment_μB_per_formula_unit": 0.0, "site_moments_μB": {"Cu": [0.79, -0.79], "F1": [0.05, -0.05], "F2": [0.05, -0.05]}, "list_of_orders": [{"order": "the ground state's order (spins opposed in all of the Cu–Cu pairs at 3.14 Å, all at 3.23 Å, all at 3.56 Å, none at 6.00 Å and all at 6.74 Å)", "energy_meV_per_magnetic_atom": -5.2}, {"order": "spins opposed in all of the Cu–Cu pairs at 3.14 Å, all at 3.23 Å, all at 3.56 Å, all at 6.00 Å and none at 6.74 Å", "energy_meV_per_magnetic_atom": -5.0}, {"order": "spins opposed in none of the Cu–Cu pairs at 3.14 Å, none at 3.23 Å, all at 3.56 Å, all at 6.00 Å and none at 6.74 Å", "energy_meV_per_magnetic_atom": -4.8}, {"order": "spins opposed in none of the Cu–Cu pairs at 3.14 Å, none at 3.23 Å, all at 3.56 Å, none at 6.00 Å and all at 6.74 Å", "energy_meV_per_magnetic_atom": -4.8}, {"order": "parallel spins", "energy_meV_per_magnetic_atom": 0}]}, "structure": {"cell": {"a": 7.026, "b": 5.52, "c": 7.11, "beta": 113.78}, "sites": [["Ag", "4e", 0.0929, 0.2168, 0.1031], ["Cu", "4e", 0.4127, 0.7454, 0.8859], ["F", "4e", 0.1397, 0.6438, 0.2381], ["F", "4e", 0.3175, 0.1178, 0.4601], ["F", "4e", 0.4155, 0.5933, 0.6355]], "relaxed_in": "r²SCAN+U (U = 3 eV on Cu)", "starting_structure": "a calculated one from the Alexandria database"}, "ground_state": {"method": "r²SCAN+U", "program": "dft", "energy_above_hull_meV_per_atom": 0}, "notes_on_the_results": {"notes": ["By their coarse meshes of k-points, the list's energies can be several meV off.", "Spins are opposed in all of the Cu–Cu pairs at 3.14 Å and in all at 3.23 Å. The spins form alternating (1 1 −1) layers, 2.1 Å apart.", "This is the lowest state found from 14 collinear starts. The list's distances and energies, per Cu, are from rougher runs with fewer k-points, on the structure relaxed from parallel spins. With the full k-points, and relaxed only where that promised a gain, this state lies 5.2 meV per Cu below parallel spins. Relaxing this order promised next to no gain, so its structure is the one to which the parallel start relaxed. The list leaves out further states, from −2.6 up.", "The electrons with a U may settle in several states, and this is the lowest that a search found in this cell."]}}